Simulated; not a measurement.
{"formula": "Y2Te3", "space_group": "C2/m", "property": "effective masses", "method": {"name": "r²SCAN+rVV10 without spin–orbit coupling or phonons, as the bare bands' conductivity masses, averaged over each edge's carriers at 300 K", "program": "The DFT code and BoltzTraP2 26.3.1", "known_error": "In our tests against HSE06 with spin–orbit coupling, r²SCAN's mean masses were 8% off for the electrons of 12 semiconductors and 13% off for the holes of nine, which were mostly too light."}, "notes": ["A carrier's mass is the harmonic mean over directions.", "The distance to the next band is the least at one k-point, among the states within 0.1 eV of the edge.", "Spin–orbit coupling on its heavy atoms can change the masses markedly.", "Coordinates of k are in the reciprocal axes of the conventional cell.", "The remaining notes are on the crystal's structure and ground state.", "Without spin–orbit coupling, a narrow gap in r²SCAN+rVV10 of a compound of Sb, Te, Hg or Tl can be too wide as well as too narrow.", "With spin–orbit coupling a gap in r²SCAN+rVV10 is usually too narrow, so it needn't be nearer the real one than the gap without."], "values": {"electron_mass_mₑ": 0.34, "electron_masses_by_direction_mₑ": {"at 2° from [101]": 0.29, "along b": 0.3, "at 3° from [10−1]": 0.53}, "electron_density_of_states_mass_mₑ": 0.64, "effective_density_of_conduction_states_at_300_K_per_cm3": 1.3e+19, "conduction_bottom_at": "zone-boundary point k = (0, 1, 0)", "distance_to_the_next_conduction_band_eV": 0.59, "hole_mass_mₑ": 0.49, "hole_masses_by_direction_mₑ": {"normal to the ab plane": 0.43, "along a": 0.52, "along b": 0.54}, "hole_density_of_states_mass_mₑ": 0.72, "effective_density_of_valence_states_at_300_K_per_cm3": 1.5e+19, "valence_top_at": "Γ", "distance_to_the_next_valence_band_eV": 0.0}, "structure": {"cell": {"a": 7.514, "b": 13.009, "c": 7.502, "beta": 109.52}, "sites": [["Y", "2a", 0, 0, 0], ["Y", "2d", 0, 0.5, 0.5], ["Y", "4g", 0, 0.334, 0], ["Te", "4i", 0.2488, 0, 0.7458], ["Te", "8j", 0.2493, 0.3335, 0.7486]], "relaxed_in": "r²SCAN+rVV10", "starting_structure": "a calculated one from the Alexandria database"}, "ground_state": {"method": "r²SCAN+rVV10", "program": "dft", "energy_above_hull_meV_per_atom": 0, "magnetic_order": "none"}, "run_times": {"this_property": ["r²SCAN+rVV10 single point with band energies, 6 runs (10 atoms, 4×4×4 k-mesh): from 7 s (bands at 55 k-points) to 30 s (bands at 320 k-points) on 16 vCPUs (AMD EPYC), summing to 1.9 min.", "BoltzTraP2, band interpolation and Boltzmann transport (10 atoms, 5 bands, 665 irreducible k-points): 25 s on 4 vCPUs (AMD EPYC).", "Together these used 33 vCPU-minutes."]}}